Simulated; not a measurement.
{"series": "The residual resistivity of carbides with Cl on sites of C, about 6 for each 100 of all the crystal's sites", "what_changes": "the host", "about": "These values are gathered from the members' own records, and the series may have further members that aren't given here. A pair of members is compared in the methods that have both. The methods disagree on it if two put it in opposite orders, each by more than any stated margin, and it's otherwise too close to tell if one is within that margin. Signs are counted likewise. A percentage is null where the mean size is within the margin. Agreement between methods doesn't show that they're right.", "quantities": [{"quantity": "the residual resistivity, in µΩ·cm", "methods_and_checks": ["The Kubo–Greenwood formula on plane-wave DFT in VASP, with our own extrapolation from an added scattering rate η to none, in three random supercells of about 200 sites, with their atoms at rest after relaxations by a learned potential and then PBEsol. The cells' scatter leaves a value unsure by several per cent or more, in all the methods alike, so close members' order is unsure. We didn't calculate whether a crystal would hold so much disorder. We compared about 680 of our results with about 3 defects for each 100 sites, in PBEsol, with the dilute limit by another method and program, which they needn't match exactly. In hosts with ample carriers, about 530 defects with no spin gave a median of 0.99 times that limit, with four fifths between 0.78 and 1.22 times, and all between 0.3 and 2.5. Another 70 weak scatterers, whose limit is under 5 µΩ·cm, gave 0.8 to 2.3 times, and 34 that were run with spin 0.2 to 1.9. In semimetals and other hosts with few carriers, 46 gave 0.1 to 3.3 times. That leaves out the cases that we call unresolved and ten whose guests lay in another place, and no larger amount was compared. The functionals share these errors, so their spread is no bound on them. This method narrowly passed its lab check on crystals. r²SCAN (or PBEsol, for three with moments) was off by a factor of 1.32 on average, where our limit for passing is 1.35, against the measured residual resistivities of 21 crystals with 2 to 26% of vacancies or solutes. It gave 0.6 to 1.3 times the measured value, but 3.5 times for one nitride whose perfect crystal is unstable. It put in the right order all ten pairs that differ only in amount, and whose measured values differ by over 20%. None had interstitials or exchanged atoms, and none was of NiAl, TiN, Ru, Mo, Rh or Ir."], "members": [{"member": "TaC (rock salt), with 5.8 for each 100 of all its sites, which is 12% of its C sites", "r²SCAN": 76.6, "PBEsol": 75.3, "LDA": 75.6}, {"member": "TiC (rock salt), with 5.8 for each 100 of all its sites, which is 12% of its C sites", "r²SCAN": 99.8, "PBEsol": 104.0, "LDA": 105.0}, {"member": "WC (WC type), with 5.9 for each 100 of all its sites, which is 12% of its C sites", "note": "In r²SCAN, PBEsol and LDA the cells differ so much that the value is over 15% unsure.", "r²SCAN": 97.2, "PBEsol": 94.3, "LDA": 94.5}], "agreement": {"margin": 2.0, "all methods": {"on_each_member's_sign": {"agree": 3, "disagree": 0}, "on_each_pair's_order": {"agree": 3, "disagree": 0}}, "PBEsol against r²SCAN": {"on_each_member's_sign": {"agree": 3, "disagree": 0}, "on_each_pair's_order": {"agree": 3, "disagree": 0}, "mean_difference": 0.0, "mean_absolute_difference_as_percent_of_the_mean_size": 3.1, "mean_absolute_difference_in_changes_between_members_as_percent_of_their_mean_size": 30.6}, "LDA against r²SCAN": {"on_each_member's_sign": {"agree": 3, "disagree": 0}, "on_each_pair's_order": {"agree": 3, "disagree": 0}, "mean_difference": 0.5, "mean_absolute_difference_as_percent_of_the_mean_size": 3.3, "mean_absolute_difference_in_changes_between_members_as_percent_of_their_mean_size": 34.1}}}]}